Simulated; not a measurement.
{"formula": "ZrSe2", "space_group": "P-3m1", "property": "point defect", "of": {"defect": "Nb on Zr's site"}, "method": {"name": "r²SCAN+rVV10 supercell at one k-point, searched from several starting structures in PBEsol, corrected for its size, and set against HSE06's band edges", "program": "VASP 6.6.1, with our DFT code for the band edges and the permittivity, and pydefect 0.10.1 for the correction", "known_error": "Twenty donors' levels were 0.15 eV from measured ones on average, but the seven deeper than 0.1 eV were 0.4 off and the worst 1.4; formation energies were 0.5 eV off for Schottky and Frenkel pairs, nearly all in halides, and a like calculation of neutral oxygen vacancies was 0.8 eV off."}, "notes": ["Charges from +1 to −1 were calculated, in a supercell of 54 atoms whose images lie 11.4 Å apart. There, at one mean-value k-point, away from Γ, VASP relaxed seven defect structures with PBEsol, and then, with r²SCAN+rVV10, the best at each charge that the defect held. A relaxation stops, often at its first step in the second functional, once it is predicted to gain under 4 meV more in the first or 8 meV in the second, and that gain is counted. One that runs out of steps may have up to 50 meV left. The size correction (after Kumagai and Oba) uses a static permittivity of 7 to 58 by axis.", "Where Nb has a partly filled d or f shell, its levels are less sure, since r²SCAN misplaces such a shell.", "Each charge's spin was chosen in PBEsol, at a k-point that splits degenerate levels, so a higher one may be the true one. Only the nearest neighbours are listed, so longer bonds may be left out."], "caution": "Some of these results are doubtful; see the notes after them.", "values": {"host_band_gap_eV": 0.96, "stable_charges": [1, 0, -1], "transition_levels": [{"charges": "+1/0", "above_valence_band_eV": 0.5, "below_conduction_band_eV": 0.46}, {"charges": "0/-1", "above_valence_band_eV": 0.77, "below_conduction_band_eV": 0.19}], "formation_energy_with_fermi_level_at_valence_band_top_eV": {"+1": 0.15, "0": 0.65, "-1": 1.42}, "formation_energy_with_fermi_level_in_mid_gap_eV": 0.63, "growth_for_these_energies": {"favours_the_defect": "most", "chemical_potentials_from_elements_at_0_K_eV": {"Nb": -1.6, "Zr": -3.28}, "in_equilibrium_with": ["solid NbSe₂ from the Materials Project"]}, "unpaired_electrons": {"+1": 0, "0": 1, "-1": 2}, "capture_of_a_carrier": {"charge_before": 0, "captures": "hole", "zero_phonon_line_eV": 0.5, "relaxation_energy_eV": 0.21, "mean_phonon_energy_meV": null, "huang_rhys_factor": null, "classical_barrier_to_nonradiative_capture_eV": null, "emission_peak_if_radiative_eV": 0.29, "emission_width_at_300_K_eV": 0.25}}, "structure": {"cell": {"a": 3.788, "c": 6.183}, "sites": [["Zr", "1a", 0, 0, 0], ["Se", "2d", "1/3", "2/3", 0.2537]], "relaxed_in": "r²SCAN+rVV10", "starting_structure": "a calculated one from the Materials Project"}, "ground_state": {"method": "r²SCAN+rVV10", "program": "our DFT code", "energy_above_hull_meV_per_atom": 0, "magnetic_order": "none"}, "notes_on_the_results": {"notes": ["Aligned by the mean electrostatic potential, HSE06's valence-band top lies 0.19 eV below r²SCAN+rVV10's, and its conduction-band bottom 0.18 eV above r²SCAN+rVV10's, whose gap is 0.60 eV with the supercell's settings. Unless it is said below, a deep level stays put while those edges move, so its depth changes by that edge's shift.", "At a charge of +1, it has 6 Se at 2.61 to 2.64 Å, where Zr had 6 Se at 2.69 Å. At a charge of 0, with one unpaired electron and 72% of the atoms' spin on one Nb, it has 6 Se at 2.63 to 2.67 Å, where Zr had 6 Se at 2.69 Å. At a charge of −1, with two unpaired electrons and 68% of the atoms' spin on one Nb, it has 6 Se at 2.66 to 2.70 Å, where Zr had 6 Se at 2.69 Å.", "At a charge of 0 the defect can capture a hole from the valence-band top, which frees 0.50 eV. The atoms then move, by 1.4 amu^½ Å in mass-weighted distance, and give 0.21 eV to phonons, so the emission peaks at 0.29 eV. Of that relaxation, 0.14 eV is the correction for the cell's size, mostly for the ions' polarisation beyond it. The motion and its forces are only those within the cell. They relax too little within the cell for the phonons' energy to be told from noise, but by a classical estimate the band is 0.25 eV wide at half its height at 300 K. As it came, that energy is 24 meV, for a Huang–Rhys factor of 8.8, which is only for information. The two states' parabolas cross 0.10 eV up, which is the classical barrier to capture without light. Any error in HSE06's gap passes into these energies. With so little relaxation the barrier can't be told from noise either. In our tests in GaN, this method's emission peaks were 0.15 to 0.9 eV too low.", "The remaining notes are on the crystal's structure and ground state.", "At its size, the gap in r²SCAN+rVV10 is typically 20 to 40% too narrow, by our tests, and can be under half the real one."]}, "run_times": {"this_property": ["Our DFT code, r²SCAN single point, 2 runs (3 atoms): 5 s (144 k-points) and 7 s (576 k-points) on 4 vCPUs (Intel Xeon).", "Our DFT code, r²SCAN single point with band energies, 4 runs (3 atoms): from 4 s (320 k-points, bands at 12 k-points) to 9 s (320 k-points, bands at 33 k-points) on 4 vCPUs, summing to 25 s.", "Our DFT code, HSE06 single point with band energies (3 atoms, 240 k-points, bands at 3 k-points): 26 s on 16 vCPUs (AMD EPYC).", "Our DFT code, r²SCAN DFPT Γ-point phonons, permittivity and Born charges with their ground state (3 atoms, 320 k-points, 1,352-point k-mesh for the density and further k-points of its own for the field's response): 45 s on 4 vCPUs (AMD EPYC).", "pydefect, finite-size charge corrections, 14 runs: 2 to 4 s each on 4 vCPUs, summing to 39 s.", "Its runs, timed or not, include those on the perfect crystal, and any on an element, but not those behind its hull of competing phases."]}}